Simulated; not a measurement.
{"formula": "Ca2Sb2O7", "space_group": "Imma", "property": "surface energy and band edges", "of": {"face": "(0 0 1)", "termination": "half a plane of O, with half a plane of Ca2Sb2 at 0.48 Å, half a plane of O at 0.95 Å and O at 1.62 Å beneath it as cut"}, "method": {"name": "r²SCAN on a slab", "program": "dft"}, "notes": ["The cut isn't flat, but goes round some atoms.", "The cut breaks 10.7 Ca–O (2.24 to 2.80 Å) and 8.0 Sb–O (1.96 Å) bonds per nm², for the two new faces together.", "The slab is bare and stoichiometric. A learned potential (PET-OMat) chose its cut and starting positions, from which r²SCAN relaxed it.", "The values leave out spin–orbit coupling.", "The remaining notes are on the crystal's structure and ground state.", "The gap in r²SCAN is typically 20 to 30% too narrow, by our tests."], "caution": "Some of these results are doubtful; see the notes after them.", "structure": {"cell": {"a": 7.314, "b": 10.228, "c": 7.479}, "sites": [["Ca", "4a", 0, 0, 0], ["Ca", "4c", 0.25, 0.25, 0.25], ["Sb", "4b", 0, 0, 0.5], ["Sb", "4d", 0.25, 0.25, 0.75], ["O", "4e", 0, 0.25, 0.8472], ["O", "8h", 0, 0.0938, 0.2713], ["O", "16j", 0.2086, 0.1182, 0.5634]], "relaxed_in": "r²SCAN", "starting_structure": "a calculated one from the Materials Project", "slab": {"atoms": 66, "thickness_A": 11.2, "surface_cell": {"a": 7.31, "b": 10.23, "gamma": 90.0}}}, "values": {"surface_energy_J_per_m2": null, "ionisation_energy_eV": null, "electron_affinity_eV": null}, "ground_state": {"method": "r²SCAN", "program": "dft", "energy_above_hull_meV_per_atom": 0, "magnetic_order": "none"}, "notes_on_the_results": {"notes": ["More than 3.5 Å below the face, neighbouring atoms move 0.5 Å against each other as the slab relaxes, so it may no longer be a piece of this crystal. So its figures are unreliable, and none is given as a value.", "The remaining notes are on the crystal's structure and ground state.", "Only estimates put some other structures of this formula higher, so one may still be lower. They rest partly on a stored DFT result in the DFT code's r²SCAN+rVV10, shifted by a fit to the scale of the DFT code's r²SCAN, and partly on structures that a learned potential relaxed, and DFT didn't."], "on_the_method": {"known_error": "None applies, since it gives no value."}}, "run_times": {"this_property": ["The learned potential PET-OMat, first guess at the structure, which DFT may not use (22 atoms): 12 s on 4 vCPUs (AMD EPYC).", "The learned potential PET-OMat, screening and relaxations of candidate slabs, 4 runs (at most 128 atoms): from 2.4 min (1 face) to 6.3 min (12 faces) on 16 vCPUs, summing to 15 min.", "r²SCAN single point, 26 runs: from 11 s (44 atoms, 24 k-points) to 10 min (132 atoms, 40 k-points, cell with vacuum) on 16 vCPUs (AMD EPYC), summing to 58 min.", "r²SCAN single point, 4 runs: from 13 s (22 atoms, 36 k-points) to 30 s (44 atoms, 20 k-points) on 4 vCPUs (AMD EPYC), summing to 77 s.", "r²SCAN single point, 3 runs: from 19 s (22 atoms, 108 k-points) to 1.8 min (22 atoms, 704 k-points) on 4 vCPUs, summing to 3.2 min.", "r²SCAN single point (88 atoms, 6 k-points, cell with vacuum): 39 s on 16 vCPUs (AMD EPYC).", "r²SCAN relaxation in a fixed cell (88 atoms, 6 k-points, cell with vacuum, 7 steps): 6 s on one H100 GPU.", "r²SCAN relaxation in a fixed cell, 5 runs (cell with vacuum): from 50 s (66 atoms, 6 k-points, 9 steps) to 3.1 min (132 atoms, 6 k-points, 9 steps) on 16 vCPUs (AMD EPYC), summing to 8.8 min.", "r²SCAN single point with band energies (132 atoms, 6 k-points, bands at 17 k-points, cell with vacuum): 4.2 min on 16 vCPUs (AMD EPYC).", "r²SCAN single point with band energies, 2 runs (22 atoms, bands at 1 k-point): 9 s (3×3×3 k-mesh) and 12 s (45 k-points) on 4 vCPUs (AMD EPYC).", "HSE06 single point with band energies (22 atoms, 45 k-points, bands at 2 k-points): 33 s on 16 vCPUs (AMD EPYC).", "HSE06 single point, 2 runs (cell with vacuum): 85 s (88 atoms, 2 k-points) and 2.9 min (66 atoms, 6 k-points) on 16 vCPUs (AMD EPYC).", "Together these used 25 vCPU-hours and 6 s of an H100.", "These runs were for 8 cuts of its faces together."]}}